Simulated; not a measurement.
{"formula": "TbN", "space_group": "Fm-3m", "property": "relaxed structure and ground state", "method": {"name": "vdW-DF-cx", "program": "VASP 6.6.1", "in_general": "The crystal is relaxed with density functional theory in VASP, a plane-wave PAW code, using vdW-DF-cx, a nonlocal van der Waals functional, with spin. DFT starts from a learned potential's guess (PET-MAD or PET-OMat) where that lies near the starting structure, and from the starting structure too where the guess goes far. A few collinear magnetic orders are tried wherever a moment survives, and the relaxation keeps the starting symmetry unless such an order lowers it. All this is at 0 K, for perfectly ordered crystals, without zero-point energy, spin–orbit coupling or a Hubbard U. VASP gives the energies, forces and stresses, and our own optimiser moves the atoms and the cell, with the stress corrected for the finite cutoff.", "caveats": ["Holding 4f in the core can leave false steps in formation energy against La and Lu, which keep it in the valence. We haven't measured them in vdW-DF-cx. A frozen 4f shell overstates the lanthanides' contraction. In our r²SCAN tests against measured cells, insulators' volumes were typically 2% too large with Pr or Nd and 1 to 2% too small with Dy to Tm, against 0.5% too large with Y, La or Lu.", "Our PAW files hold the 4f electrons of Tb in the core, as those of a trivalent ion, so its 4f moments and levels are left out unless a method treats that shell by name."]}, "notes": ["Tb is calculated as trivalent, with its 4f electrons held in the core, so their moment and levels are left out.", "Holding 4f in the core can leave false steps in formation energy against La and Lu, which keep it in the valence. We haven't measured them in vdW-DF-cx. A frozen 4f shell overstates the lanthanides' contraction. In our r²SCAN tests against measured cells, insulators' volumes were typically 2% too large with Pr or Nd and 1 to 2% too small with Dy to Tm, against 0.5% too large with Y, La or Lu."], "structure": {"cell": {"a": 4.9}, "sites": [["Tb", "4a", 0, 0, 0], ["N", "4b", 0.5, 0.5, 0.5]], "relaxed_in": "vdW-DF-cx", "starting_structure": "a measured one from the Crystallography Open Database", "before_relaxation": {"space_group": "Fm-3m", "cell": {"a": 4.933}, "sites": [["Tb", "4a", 0, 0, 0], ["N", "4b", 0.5, 0.5, 0.5]]}}, "values": {"volume_Å3_per_atom": 14.7, "density_g_per_cm3": 9.77, "formation_energy_eV_per_atom": -1.873, "band_gap_eV": 0.0, "magnetic_order_without_4f_moments": "none"}, "measured": ["Measured at an unlisted temperature: a = 4.933 Å (Wyckoff, Crystal Structures, volume 1, 1963; COD 9008735). The relaxed volume is 2.0% smaller."], "notes_on_the_results": {"notes": ["Relaxed TbN: space group Fm-3m, 2 atoms in the primitive cell, 14.70 Å³ per atom, 9.77 g/cm³", "Neighbours: Tb has 6 N at 2.45 Å and 12 Tb at 3.46 Å [TbN₆ octahedron]. N has 6 Tb at 2.45 Å.", "Formation energy: −1.873 eV per atom, from hcp Tb (space group P6_3/mmc) and N₂ molecules.", "Magnetism: no moments. No lower state came from starting with parallel spins. Tb's 4f moment is left out, since its 4f electrons are held in the core.", "Band gap (vdW-DF-cx): none, as the valence and conduction bands overlap, by at least 0.07 eV. The density of states at the Fermi level, averaged over about 0.1 eV, is under 0.02 per eV per atom."]}, "run_times": {"this_calculation": ["VASP, vdW-DF-cx single point, 3 runs (2 atoms, light settings): from 12 s (11×11×11 k-mesh) to 23 s (6×6×6 k-mesh, spin-polarised) on 16 vCPUs (AMD EPYC), summing to 51 s.", "The learned potential PET-OMat, finite-difference Hessian to precondition DFT's relaxation, 2 runs (2 atoms): 8 s each on 4 vCPUs (Intel Xeon).", "VASP, vdW-DF-cx relaxation, 2 runs (2 atoms, 3 steps): 30 s (12×12×12 k-mesh) and 31 s (15×15×15 k-mesh) on 16 vCPUs.", "VASP, vdW-DF-cx single point with band energies (2 atoms, 11×11×11 k-mesh, bands at 543 k-points): 40 s on 16 vCPUs (Intel Xeon).", "Together these used 42 vCPU-minutes."]}}